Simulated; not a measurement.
{"material": "amorphous Y₀.₈Ga₀.₂O₀.₉₁N₀.₃₉ on 4H-SiC", "family": "amorphous insulators on GaN and silicon carbide", "design": {"channel": "4H-SiC", "host": "Y", "guest": "Ga", "share": 0.2, "nitrogen": 0.3}, "what": "one periodic stack of amorphous Y₀.₈Ga₀.₂O₀.₉₁N₀.₃₉ and 4H-SiC(0001), with two interfaces", "formula": "Ga9Y36C120H24N21O48Si120", "method": "Quenched from the melt with the learned potential PET-MAD, and partly relaxed in r²SCAN with the channel's inner planes held. The barriers use this stack's line-up, HSE06 edges for the channel, and dielectric-dependent PBE0 edges for the vibrating glass. The channel is two mirrored halves, whose backs are capped with hydrogen and face each other across a gap.", "check_against_measurements": {"summary": "Barriers for holes were compared with 18 photoemission values from three groups, mostly of simple oxides on GaN. A change of insulator within one group's values was 0.63 eV off, against 1.03 eV for predicting no change, but among the metal oxides alone it was hardly better than predicting no change. Barriers for electrons failed the same check (1.6 eV off, no better than no change), and oxynitrides, the interface's own dipole and the other properties are unchecked.", "properties": {"barrier for holes": {"bar": "missed, with an error in a change of 0.63 eV, where 0.5 was allowed and predicting no change gives 1.03", "least_change_taken_as_resolved": "0.65 eV"}}, "failed": {"barrier for electrons": "an error in a change of 1.63 eV, against a bar of 0.50 and 1.60 for predicting no change"}}, "known_limit": "Against 12 measured cases on GaN and SiC, ten of this method's conduction edges were within about 0.8 eV, as often high as low. MgO's was about 3 eV too low, and that of an oxide of Al and Ti 1.5 eV too high. So a change in the barrier for electrons between insulators was no better than predicting none.", "caveats": ["By our own rule, a cell is partly crystallised if its cations' strongest Bragg peak is over half a perfect crystal's. Glassy ones have 0.15 to 0.4 of it, and some lie between.", "The hybrid's gaps of these glasses can miss those of real films by about 2 eV either way. Silica's is 9.9 eV against a measured 8.9 (Afanas'ev and Stesmans, 2000), and MgO's barriers on GaN are 2.3 eV for holes and 0.1 for electrons, against a measured 1.2 and 2.8 (Supardan and colleagues, 2019)."], "quench_ps": 13.8, "partly_crystallised": false, "strongest_bragg_peak_of_the_cations": 0.298, "barriers_ev": {"electrons": -0.101, "holes": 0.768}, "r2scan_gap_at_one_k_point_ev": 1.627, "largest_force_left_ev_angstrom": 0.112, "structure_from_learned_potential": {"lattice_angstrom": [[9.228, 5.328, 0.0], [-9.228, 5.328, 0.0], [0.0, 0.0, 47.031]], "sites_fractional": [["Si", 0.0043, 0.5033, 0.5834], ["Si", 0.1623, 0.8313, 0.5805], ["Si", 0.9995, 0.9991, 0.5811], ["Si", 0.171, 0.3411, 0.5835], ["Si", 0.3369, 0.6758, 0.5834], ["Si", 0.3314, 0.1632, 0.5847], ["Si", 0.4984, 0.4961, 0.5832], ["Si", 0.6666, 0.8312, 0.5829], ["Si", 0.5078, 0.0045, 0.5851], ["Si", 0.6723, 0.3339, 0.5819], ["Si", 0.8288, 0.6629, 0.5804], ["Si", 0.8393, 0.1669, 0.5847], ["C", 0.1673, 0.6675, 0.5691], ["C", 0.334, 0.999, 0.5705], ["C", 0.168, 0.1695, 0.5705], ["C", 0.3364, 0.5054, 0.5701], ["C", 0.5039, 0.8373, 0.5697], ["C", 0.5, 0.3296, 0.5704], ["C", 0.6633, 0.6638, 0.569], ["C", 0.8334, 0.9994, 0.5697], ["C", 0.6725, 0.168, 0.5698], ["C", 0.8366, 0.5008, 0.5689], ["C", 0.9969, 0.832, 0.5681], ["C", 0.0025, 0.3355, 0.57], ["Si", 0.1667, 0.6663, 0.529], ["Si", 0.3341, 0.0003, 0.5297], ["Si", 0.1672, 0.1676, 0.5296], ["Si", 0.3339, 0.5012, 0.5296], ["Si", 0.5007, 0.8342, 0.5296], ["Si", 0.4996, 0.3321, 0.5296], ["Si", 0.6653, 0.666, 0.5289], ["Si", 0.8328, 0.0002, 0.5293], ["Si", 0.6677, 0.1665, 0.5296], ["Si", 0.834, 0.4997, 0.5288], ["Si", 0.9994, 0.8332, 0.5283], ["Si", 0.0001, 0.3336, 0.5296], ["C", 0.1667, 0.5, 0.5159], ["C", 0.3333, 0.8333, 0.5159], ["C", 0.1667, 1.0, 0.5159], ["C", 0.3333, 0.3333, 0.5159], ["C", 0.5, 0.6667, 0.5159], ["C", 0.5, 0.1667, 0.5159], ["C", 0.6667, 0.5, 0.5159], ["C", 0.8333, 0.8333, 0.5159], ["C", 0.6667, 1.0, 0.5159], ["C", 0.8333, 0.3333, 0.5159], ["C", 0.0, 0.6667, 0.5159], ["C", 0.0, 0.1667, 0.5159], ["Si", 0.1667, 0.5, 0.4756], ["Si", 0.3333, 0.8333, 0.4756], ["Si", 0.1667, 1.0, 0.4756], ["Si", 0.3333, 0.3333, 0.4756], ["Si", 0.5, 0.6667, 0.4756], ["Si", 0.5, 0.1667, 0.4756], ["Si", 0.6667, 0.5, 0.4756], ["Si", 0.8333, 0.8333, 0.4756], ["Si", 0.6667, 1.0, 0.4756], ["Si", 0.8333, 0.3333, 0.4756], ["Si", 0.0, 0.6667, 0.4756], ["Si", 0.0, 0.1667, 0.4756], ["C", 0.1667, 0.6667, 0.4622], ["C", 0.3333, 0.0, 0.4622], ["C", 0.1667, 0.1667, 0.4622], ["C", 0.3333, 0.5, 0.4622], ["C", 0.5, 0.8333, 0.4622], ["C", 0.5, 0.3333, 0.4622], ["C", 0.6667, 0.6667, 0.4622], ["C", 0.8333, 0.0, 0.4622], ["C", 0.6667, 0.1667, 0.4622], ["C", 0.8333, 0.5, 0.4622], ["C", 0.0, 0.8333, 0.4622], ["C", 0.0, 0.3333, 0.4622], ["Si", 0.1667, 0.6667, 0.4221], ["Si", 0.3333, 0.0, 0.4221], ["Si", 0.1667, 0.1667, 0.4221], ["Si", 0.3333, 0.5, 0.4221], ["Si", 0.5, 0.8333, 0.4221], ["Si", 0.5, 0.3333, 0.4221], ["Si", 0.6667, 0.6667, 0.4221], ["Si", 0.8333, 0.0, 0.4221], ["Si", 0.6667, 0.1667, 0.4221], ["Si", 0.8333, 0.5, 0.4221], ["Si", 0.0, 0.8333, 0.4221], ["Si", 0.0, 0.3333, 0.4221], ["C", 1.0, 0.5, 0.4088], ["C", 0.1667, 0.8333, 0.4088], ["C", 0.0, 0.0, 0.4088], ["C", 0.1667, 0.3333, 0.4088], ["C", 0.3333, 0.6667, 0.4088], ["C", 0.3333, 0.1667, 0.4088], ["C", 0.5, 0.5, 0.4088], ["C", 0.6667, 0.8333, 0.4088], ["C", 0.5, 1.0, 0.4088], ["C", 0.6667, 0.3333, 0.4088], ["C", 0.8333, 0.6667, 0.4088], ["C", 0.8333, 0.1667, 0.4088], ["Si", 1.0, 0.5, 0.3685], ["Si", 0.1667, 0.8333, 0.3685], ["Si", 0.0, 0.0, 0.3685], ["Si", 0.1667, 0.3333, 0.3685], ["Si", 0.3333, 0.6667, 0.3685], ["Si", 0.3333, 0.1667, 0.3685], ["Si", 0.5, 0.5, 0.3685], ["Si", 0.6667, 0.8333, 0.3685], ["Si", 0.5, 1.0, 0.3685], ["Si", 0.6667, 0.3333, 0.3685], ["Si", 0.8333, 0.6667, 0.3685], ["Si", 0.8333, 0.1667, 0.3685], ["C", 0.1667, 0.6667, 0.3551], ["C", 0.3333, 0.0, 0.3551], ["C", 0.1667, 0.1667, 0.3551], ["C", 0.3333, 0.5, 0.3551], ["C", 0.5, 0.8333, 0.3551], ["C", 0.5, 0.3333, 0.3551], ["C", 0.6667, 0.6667, 0.3551], ["C", 0.8333, 0.0, 0.3551], ["C", 0.6667, 0.1667, 0.3551], ["C", 0.8333, 0.5, 0.3551], ["C", 0.0, 0.8333, 0.3551], ["C", 0.0, 0.3333, 0.3551], ["H", 0.1667, 0.6667, 0.3324], ["H", 0.3333, 0.0, 0.3324], ["H", 0.1667, 0.1667, 0.3324], ["H", 0.3333, 0.5, 0.3324], ["H", 0.5, 0.8333, 0.3324], ["H", 0.5, 0.3333, 0.3324], ["H", 0.6667, 0.6667, 0.3324], ["H", 0.8333, 0.0, 0.3324], ["H", 0.6667, 0.1667, 0.3324], ["H", 0.8333, 0.5, 0.3324], ["H", 0.0, 0.8333, 0.3324], ["H", 0.0, 0.3333, 0.3324], ["Si", 0.9969, 0.5017, 0.9994], ["Si", 0.1701, 0.8357, 0.9995], ["Si", 0.0068, 0.0108, 0.9971], ["Si", 0.1642, 0.344, 0.0002], ["Si", 0.3317, 0.6686, 0.9997], ["Si", 0.3367, 0.1662, 0.0011], ["Si", 0.4995, 0.5034, 0.9974], ["Si", 0.6684, 0.8367, 0.9972], ["Si", 0.4996, 0.0047, 0.0], ["Si", 0.6657, 0.3369, 0.0086], ["Si", 0.8344, 0.6712, 0.9978], ["Si", 0.8329, 0.1729, 0.0], ["C", 0.164, 0.6663, 0.0132], ["C", 0.3341, 0.0009, 0.0142], ["C", 0.1716, 0.1757, 0.0124], ["C", 0.3348, 0.5044, 0.0132], ["C", 0.5009, 0.8372, 0.0122], ["C", 0.4991, 0.3369, 0.014], ["C", 0.6674, 0.6693, 0.0119], ["C", 0.8351, 0.0047, 0.012], ["C", 0.6654, 0.1692, 0.0143], ["C", 0.8334, 0.5046, 0.0132], ["C", 0.0016, 0.838, 0.0118], ["C", 0.9973, 0.3376, 0.0139], ["Si", 0.1663, 0.6663, 0.0533], ["Si", 0.3328, 0.9993, 0.0539], ["Si", 0.1669, 0.1679, 0.053], ["Si", 0.3341, 0.5011, 0.0532], ["Si", 0.5002, 0.8336, 0.0529], ["Si", 0.499, 0.3343, 0.0545], ["Si", 0.6669, 0.668, 0.0525], ["Si", 0.8339, 0.0002, 0.0525], ["Si", 0.6663, 0.1659, 0.0547], ["Si", 0.8345, 0.5021, 0.0543], ["Si", 0.9998, 0.8346, 0.0525], ["Si", 0.0001, 0.3341, 0.0537], ["C", 0.1667, 0.5, 0.0668], ["C", 0.3333, 0.8333, 0.0668], ["C", 0.1667, 1.0, 0.0668], ["C", 0.3333, 0.3333, 0.0668], ["C", 0.5, 0.6667, 0.0668], ["C", 0.5, 0.1667, 0.0668], ["C", 0.6667, 0.5, 0.0668], ["C", 0.8333, 0.8333, 0.0668], ["C", 0.6667, 1.0, 0.0668], ["C", 0.8333, 0.3333, 0.0668], ["C", 0.0, 0.6667, 0.0668], ["C", 0.0, 0.1667, 0.0668], ["Si", 0.1667, 0.5, 0.1071], ["Si", 0.3333, 0.8333, 0.1071], ["Si", 0.1667, 1.0, 0.1071], ["Si", 0.3333, 0.3333, 0.1071], ["Si", 0.5, 0.6667, 0.1071], ["Si", 0.5, 0.1667, 0.1071], ["Si", 0.6667, 0.5, 0.1071], ["Si", 0.8333, 0.8333, 0.1071], ["Si", 0.6667, 1.0, 0.1071], ["Si", 0.8333, 0.3333, 0.1071], ["Si", 0.0, 0.6667, 0.1071], ["Si", 0.0, 0.1667, 0.1071], ["C", 0.1667, 0.6667, 0.1205], ["C", 0.3333, 0.0, 0.1205], ["C", 0.1667, 0.1667, 0.1205], ["C", 0.3333, 0.5, 0.1205], ["C", 0.5, 0.8333, 0.1205], ["C", 0.5, 0.3333, 0.1205], ["C", 0.6667, 0.6667, 0.1205], ["C", 0.8333, 0.0, 0.1205], ["C", 0.6667, 0.1667, 0.1205], ["C", 0.8333, 0.5, 0.1205], ["C", 0.0, 0.8333, 0.1205], ["C", 0.0, 0.3333, 0.1205], ["Si", 0.1667, 0.6667, 0.1606], ["Si", 0.3333, 0.0, 0.1606], ["Si", 0.1667, 0.1667, 0.1606], ["Si", 0.3333, 0.5, 0.1606], ["Si", 0.5, 0.8333, 0.1606], ["Si", 0.5, 0.3333, 0.1606], ["Si", 0.6667, 0.6667, 0.1606], ["Si", 0.8333, 0.0, 0.1606], ["Si", 0.6667, 0.1667, 0.1606], ["Si", 0.8333, 0.5, 0.1606], ["Si", 0.0, 0.8333, 0.1606], ["Si", 0.0, 0.3333, 0.1606], ["C", 1.0, 0.5, 0.1739], ["C", 0.1667, 0.8333, 0.1739], ["C", 0.0, 0.0, 0.1739], ["C", 0.1667, 0.3333, 0.1739], ["C", 0.3333, 0.6667, 0.1739], ["C", 0.3333, 0.1667, 0.1739], ["C", 0.5, 0.5, 0.1739], ["C", 0.6667, 0.8333, 0.1739], ["C", 0.5, 1.0, 0.1739], ["C", 0.6667, 0.3333, 0.1739], ["C", 0.8333, 0.6667, 0.1739], ["C", 0.8333, 0.1667, 0.1739], ["Si", 1.0, 0.5, 0.2141], ["Si", 0.1667, 0.8333, 0.2141], ["Si", 0.0, 0.0, 0.2141], ["Si", 0.1667, 0.3333, 0.2141], ["Si", 0.3333, 0.6667, 0.2141], ["Si", 0.3333, 0.1667, 0.2141], ["Si", 0.5, 0.5, 0.2141], ["Si", 0.6667, 0.8333, 0.2141], ["Si", 0.5, 1.0, 0.2141], ["Si", 0.6667, 0.3333, 0.2141], ["Si", 0.8333, 0.6667, 0.2141], ["Si", 0.8333, 0.1667, 0.2141], ["C", 0.1667, 0.6667, 0.2276], ["C", 0.3333, 0.0, 0.2276], ["C", 0.1667, 0.1667, 0.2276], ["C", 0.3333, 0.5, 0.2276], ["C", 0.5, 0.8333, 0.2276], ["C", 0.5, 0.3333, 0.2276], ["C", 0.6667, 0.6667, 0.2276], ["C", 0.8333, 0.0, 0.2276], ["C", 0.6667, 0.1667, 0.2276], ["C", 0.8333, 0.5, 0.2276], ["C", 0.0, 0.8333, 0.2276], ["C", 0.0, 0.3333, 0.2276], ["H", 0.1667, 0.6667, 0.2503], ["H", 0.3333, 0.0, 0.2503], ["H", 0.1667, 0.1667, 0.2503], ["H", 0.3333, 0.5, 0.2503], ["H", 0.5, 0.8333, 0.2503], ["H", 0.5, 0.3333, 0.2503], ["H", 0.6667, 0.6667, 0.2503], ["H", 0.8333, 0.0, 0.2503], ["H", 0.6667, 0.1667, 0.2503], ["H", 0.8333, 0.5, 0.2503], ["H", 0.0, 0.8333, 0.2503], ["H", 0.0, 0.3333, 0.2503], ["N", 0.4594, 0.0769, 0.6784], ["Y", 0.2865, 0.2828, 0.8104], ["Y", 0.968, 0.9585, 0.8107], ["O", 0.7254, 0.3773, 0.9145], ["Y", 0.8909, 0.7559, 0.8745], ["O", 0.8824, 0.0153, 0.6714], ["O", 0.5613, 0.5817, 0.8515], ["Ga", 0.9613, 0.9232, 0.6909], ["O", 0.6941, 0.3451, 0.6171], ["O", 0.2919, 0.9459, 0.7302], ["Y", 0.4803, 0.846, 0.9378], ["O", 0.9035, 0.752, 0.6686], ["N", 0.4132, 0.0038, 0.8975], ["O", 0.1508, 0.0229, 0.6758], ["Y", 0.6223, 0.2894, 0.8214], ["O", 0.8421, 0.4162, 0.7936], ["O", 0.1592, 0.7062, 0.7824], ["O", 0.1738, 0.3432, 0.6811], ["O", 0.0242, 0.9757, 0.8969], ["Ga", 0.9786, 0.8198, 0.632], ["Y", 0.0856, 0.836, 0.7541], ["O", 0.9004, 0.2236, 0.7301], ["N", 0.4946, 0.489, 0.9614], ["N", 0.7344, 0.1742, 0.8516], ["Y", 0.5935, 0.9489, 0.8134], ["O", 0.6507, 0.6309, 0.737], ["Y", 0.5781, 0.4383, 0.8821], ["O", 0.0949, 0.1503, 0.841], ["O", 0.0023, 0.3018, 0.902], ["Y", 0.644, 0.6369, 0.6479], ["O", 0.1866, 0.8397, 0.9653], ["Y", 0.9918, 0.6258, 0.8161], ["N", 0.1332, 0.8639, 0.8429], ["N", 0.4332, 0.7974, 0.8474], ["Y", 0.4632, 0.4974, 0.7095], ["N", 0.336, 0.2502, 0.7234], ["Y", 0.9039, 0.4171, 0.8791], ["O", 0.822, 0.0333, 0.7878], ["O", 0.3313, 0.6964, 0.6177], ["Y", 0.0401, 0.861, 0.9387], ["O", 0.499, 0.484, 0.618], ["O", 0.1114, 0.5583, 0.849], ["N", 0.667, 0.8349, 0.9604], ["Y", 0.2613, 0.542, 0.6521], ["O", 0.361, 0.1686, 0.9667], ["Ga", 0.3209, 0.0955, 0.701], ["O", 0.1329, 0.3424, 0.7668], ["Y", 0.9077, 0.1031, 0.8705], ["N", 0.6247, 0.9441, 0.7127], ["Y", 0.7426, 0.5033, 0.7574], ["Y", 0.5151, 0.1844, 0.932], ["Y", 0.9678, 0.5909, 0.686], ["O", 0.5849, 0.4544, 0.6755], ["O", 0.3481, 0.6724, 0.9058], ["O", 0.4766, 0.6576, 0.6717], ["Y", 0.3203, 0.9071, 0.6439], ["O", 0.9655, 0.9504, 0.7294], ["O", 0.8322, 0.361, 0.6723], ["Ga", 0.6571, 0.6556, 0.9447], ["O", 0.427, 0.2616, 0.8457], ["O", 0.9983, 0.9856, 0.6164], ["Y", 0.7035, 0.1802, 0.7078], ["O", 0.6706, 0.8236, 0.6181], ["O", 0.3232, 0.1541, 0.62], ["N", 0.6855, 0.9747, 0.902], ["N", 0.8557, 0.1697, 0.6219], ["N", 0.474, 0.0623, 0.8019], ["Y", 0.4271, 0.1678, 0.7601], ["Y", 0.2856, 0.2906, 0.9442], ["O", 0.8042, 0.8796, 0.8483], ["Y", 0.5804, 0.6073, 0.8065], ["O", 0.6546, 0.2769, 0.7428], ["O", 0.1813, 0.3573, 0.6184], ["N", 0.8347, 0.6643, 0.9608], ["Y", 0.5171, 0.2674, 0.6475], ["O", 0.803, 0.521, 0.8522], ["Ga", 0.8531, 0.3352, 0.6341], ["O", 0.3211, 0.6672, 0.9649], ["Ga", 0.8674, 0.5406, 0.9361], ["O", 0.3471, 0.6126, 0.7279], ["Ga", 0.5932, 0.0531, 0.8793], ["N", 0.5214, 0.0148, 0.6211], ["O", 0.9479, 0.6288, 0.7288], ["Y", 0.2818, 0.5923, 0.7712], ["N", 0.0226, 0.6368, 0.9076], ["Y", 0.1111, 0.2309, 0.7243], ["O", 0.8781, 0.7294, 0.7895], ["O", 0.005, 0.5037, 0.6189], ["Ga", 0.299, 0.6089, 0.8365], ["Y", 0.3932, 0.818, 0.7083], ["O", 0.1351, 0.8207, 0.6159], ["O", 0.9814, 0.4997, 0.9643], ["Y", 0.15, 0.5219, 0.9334], ["Y", 0.2553, 0.1045, 0.8744], ["O", 0.8196, 0.186, 0.9662], ["Y", 0.0808, 0.172, 0.6474], ["N", 0.7035, 0.6632, 0.9049], ["N", 0.1878, 0.0424, 0.7865], ["Y", 0.9034, 0.2611, 0.774], ["O", 0.5083, 0.0223, 0.9653], ["N", 0.5316, 0.389, 0.7884], ["O", 0.2023, 0.6996, 0.6742], ["N", 0.0287, 0.0343, 0.9612], ["Y", 0.2484, 0.7779, 0.8775], ["Y", 0.5759, 0.7512, 0.8789], ["Y", 0.8509, 0.0502, 0.9391], ["O", 0.8239, 0.664, 0.6157], ["O", 0.5446, 0.7721, 0.7818], ["O", 0.1537, 0.3658, 0.9656], ["Y", 0.68, 0.9823, 0.6475], ["Ga", 0.2748, 0.9652, 0.8127], ["N", 0.3333, 0.508, 0.8104], ["Y", 0.714, 0.864, 0.7454], ["N", 0.3894, 0.2673, 0.9068]]}, "structure_after_r2scan": {"lattice_angstrom": [[9.228, 5.328, 0.0], [-9.228, 5.328, 0.0], [0.0, 0.0, 47.031]], "sites_fractional": [["Si", 0.0019, 0.501, 0.583], ["Si", 0.1633, 0.8312, 0.5807], ["Si", 0.9974, 0.9948, 0.5813], ["Si", 0.1663, 0.3351, 0.5833], ["Si", 0.3345, 0.6711, 0.5831], ["Si", 0.3306, 0.1642, 0.585], ["Si", 0.4945, 0.4978, 0.5833], ["Si", 0.6657, 0.8284, 0.5829], ["Si", 0.5057, 0.0025, 0.5852], ["Si", 0.6699, 0.3329, 0.5819], ["Si", 0.828, 0.6609, 0.5802], ["Si", 0.8365, 0.1646, 0.5834], ["C", 0.1665, 0.6666, 0.5692], ["C", 0.3336, 0.9995, 0.5707], ["C", 0.1656, 0.1658, 0.5704], ["C", 0.3315, 0.5013, 0.5697], ["C", 0.5021, 0.8344, 0.5699], ["C", 0.4987, 0.3311, 0.5709], ["C", 0.6624, 0.6622, 0.5689], ["C", 0.8322, 0.9965, 0.5695], ["C", 0.6693, 0.1666, 0.5694], ["C", 0.8347, 0.4987, 0.5686], ["C", 0.9968, 0.8296, 0.5681], ["C", 0.0008, 0.3338, 0.5695], ["Si", 0.1666, 0.6661, 0.5291], ["Si", 0.3341, 0.0004, 0.5299], ["Si", 0.1667, 0.1667, 0.5296], ["Si", 0.3329, 0.5005, 0.5295], ["Si", 0.5006, 0.8338, 0.5297], ["Si", 0.4994, 0.3325, 0.5298], ["Si", 0.6651, 0.6657, 0.529], ["Si", 0.8327, 0.9995, 0.5292], ["Si", 0.667, 0.1662, 0.5295], ["Si", 0.8337, 0.4993, 0.5288], ["Si", 0.9994, 0.8327, 0.5284], ["Si", 0.0, 0.3335, 0.5294], ["C", 0.1667, 0.5, 0.5159], ["C", 0.3333, 0.8333, 0.5159], ["C", 0.1667, 1.0, 0.5159], ["C", 0.3333, 0.3333, 0.5159], ["C", 0.5, 0.6667, 0.5159], ["C", 0.5, 0.1667, 0.5159], ["C", 0.6667, 0.5, 0.5159], ["C", 0.8333, 0.8333, 0.5159], ["C", 0.6667, 1.0, 0.5159], ["C", 0.8333, 0.3333, 0.5159], ["C", 0.0, 0.6667, 0.5159], ["C", 0.0, 0.1667, 0.5159], ["Si", 0.1667, 0.5, 0.4756], ["Si", 0.3333, 0.8333, 0.4756], ["Si", 0.1667, 1.0, 0.4756], ["Si", 0.3333, 0.3333, 0.4756], ["Si", 0.5, 0.6667, 0.4756], ["Si", 0.5, 0.1667, 0.4756], ["Si", 0.6667, 0.5, 0.4756], ["Si", 0.8333, 0.8333, 0.4756], ["Si", 0.6667, 1.0, 0.4756], ["Si", 0.8333, 0.3333, 0.4756], ["Si", 0.0, 0.6667, 0.4756], ["Si", 0.0, 0.1667, 0.4756], ["C", 0.1667, 0.6667, 0.4622], ["C", 0.3333, 0.0, 0.4622], ["C", 0.1667, 0.1667, 0.4622], ["C", 0.3333, 0.5, 0.4622], ["C", 0.5, 0.8333, 0.4622], ["C", 0.5, 0.3333, 0.4622], ["C", 0.6667, 0.6667, 0.4622], ["C", 0.8333, 0.0, 0.4622], ["C", 0.6667, 0.1667, 0.4622], ["C", 0.8333, 0.5, 0.4622], ["C", 0.0, 0.8333, 0.4622], ["C", 0.0, 0.3333, 0.4622], ["Si", 0.1667, 0.6667, 0.4221], ["Si", 0.3333, 0.0, 0.4221], ["Si", 0.1667, 0.1667, 0.4221], ["Si", 0.3333, 0.5, 0.4221], ["Si", 0.5, 0.8333, 0.4221], ["Si", 0.5, 0.3333, 0.4221], ["Si", 0.6667, 0.6667, 0.4221], ["Si", 0.8333, 0.0, 0.4221], ["Si", 0.6667, 0.1667, 0.4221], ["Si", 0.8333, 0.5, 0.4221], ["Si", 0.0, 0.8333, 0.4221], ["Si", 0.0, 0.3333, 0.4221], ["C", 1.0, 0.5, 0.4088], ["C", 0.1667, 0.8333, 0.4088], ["C", 0.0, 0.0, 0.4088], ["C", 0.1667, 0.3333, 0.4088], ["C", 0.3333, 0.6667, 0.4088], ["C", 0.3333, 0.1667, 0.4088], ["C", 0.5, 0.5, 0.4088], ["C", 0.6667, 0.8333, 0.4088], ["C", 0.5, 1.0, 0.4088], ["C", 0.6667, 0.3333, 0.4088], ["C", 0.8333, 0.6667, 0.4088], ["C", 0.8333, 0.1667, 0.4088], ["Si", 1.0, 0.5, 0.3685], ["Si", 0.1667, 0.8333, 0.3685], ["Si", 0.0, 0.0, 0.3685], ["Si", 0.1667, 0.3333, 0.3685], ["Si", 0.3333, 0.6667, 0.3685], ["Si", 0.3333, 0.1667, 0.3685], ["Si", 0.5, 0.5, 0.3685], ["Si", 0.6667, 0.8333, 0.3685], ["Si", 0.5, 1.0, 0.3685], ["Si", 0.6667, 0.3333, 0.3685], ["Si", 0.8333, 0.6667, 0.3685], ["Si", 0.8333, 0.1667, 0.3685], ["C", 0.1667, 0.6667, 0.3551], ["C", 0.3333, 0.0, 0.3551], ["C", 0.1667, 0.1667, 0.3551], ["C", 0.3333, 0.5, 0.3551], ["C", 0.5, 0.8333, 0.3551], ["C", 0.5, 0.3333, 0.3551], ["C", 0.6667, 0.6667, 0.3551], ["C", 0.8333, 0.0, 0.3551], ["C", 0.6667, 0.1667, 0.3551], ["C", 0.8333, 0.5, 0.3551], ["C", 0.0, 0.8333, 0.3551], ["C", 0.0, 0.3333, 0.3551], ["H", 0.1667, 0.6667, 0.3324], ["H", 0.3333, 0.0, 0.3324], ["H", 0.1667, 0.1667, 0.3324], ["H", 0.3333, 0.5, 0.3324], ["H", 0.5, 0.8333, 0.3324], ["H", 0.5, 0.3333, 0.3324], ["H", 0.6667, 0.6667, 0.3324], ["H", 0.8333, 0.0, 0.3324], ["H", 0.6667, 0.1667, 0.3324], ["H", 0.8333, 0.5, 0.3324], ["H", 0.0, 0.8333, 0.3324], ["H", 0.0, 0.3333, 0.3324], ["Si", 0.9967, 0.4977, 0.0001], ["Si", 0.1696, 0.8321, 0.9994], ["Si", 0.006, 0.0072, 0.9969], ["Si", 0.1639, 0.3391, 0.0002], ["Si", 0.3321, 0.6663, 0.0005], ["Si", 0.3371, 0.1624, 0.0011], ["Si", 0.4985, 0.4997, 0.9974], ["Si", 0.67, 0.8323, 0.997], ["Si", 0.4987, 0.9987, 0.0001], ["Si", 0.6654, 0.3335, 0.0084], ["Si", 0.8334, 0.6649, 0.998], ["Si", 0.8319, 0.1694, 0.0], ["C", 0.1641, 0.6641, 0.0134], ["C", 0.3336, 0.9971, 0.0141], ["C", 0.1715, 0.1719, 0.0122], ["C", 0.3339, 0.5009, 0.0132], ["C", 0.5021, 0.8336, 0.0125], ["C", 0.4989, 0.334, 0.0139], ["C", 0.6673, 0.6653, 0.0119], ["C", 0.8348, 0.0018, 0.0119], ["C", 0.6643, 0.1657, 0.0141], ["C", 0.8333, 0.5007, 0.0136], ["C", 0.0008, 0.8342, 0.0116], ["C", 0.9974, 0.3337, 0.0139], ["Si", 0.1662, 0.6659, 0.0534], ["Si", 0.3327, 0.9986, 0.0537], ["Si", 0.1671, 0.1672, 0.0529], ["Si", 0.3339, 0.5005, 0.0531], ["Si", 0.5005, 0.833, 0.0529], ["Si", 0.4992, 0.3339, 0.0544], ["Si", 0.6667, 0.6671, 0.0524], ["Si", 0.8339, 0.9997, 0.0524], ["Si", 0.666, 0.1655, 0.0546], ["Si", 0.834, 0.5011, 0.0544], ["Si", 0.9995, 0.8339, 0.0523], ["Si", 0.0002, 0.3334, 0.0536], ["C", 0.1667, 0.5, 0.0668], ["C", 0.3333, 0.8333, 0.0668], ["C", 0.1667, 1.0, 0.0668], ["C", 0.3333, 0.3333, 0.0668], ["C", 0.5, 0.6667, 0.0668], ["C", 0.5, 0.1667, 0.0668], ["C", 0.6667, 0.5, 0.0668], ["C", 0.8333, 0.8333, 0.0668], ["C", 0.6667, 1.0, 0.0668], ["C", 0.8333, 0.3333, 0.0668], ["C", 0.0, 0.6667, 0.0668], ["C", 0.0, 0.1667, 0.0668], ["Si", 0.1667, 0.5, 0.1071], ["Si", 0.3333, 0.8333, 0.1071], ["Si", 0.1667, 1.0, 0.1071], ["Si", 0.3333, 0.3333, 0.1071], ["Si", 0.5, 0.6667, 0.1071], ["Si", 0.5, 0.1667, 0.1071], ["Si", 0.6667, 0.5, 0.1071], ["Si", 0.8333, 0.8333, 0.1071], ["Si", 0.6667, 1.0, 0.1071], ["Si", 0.8333, 0.3333, 0.1071], ["Si", 0.0, 0.6667, 0.1071], ["Si", 0.0, 0.1667, 0.1071], ["C", 0.1667, 0.6667, 0.1205], ["C", 0.3333, 0.0, 0.1205], ["C", 0.1667, 0.1667, 0.1205], ["C", 0.3333, 0.5, 0.1205], ["C", 0.5, 0.8333, 0.1205], ["C", 0.5, 0.3333, 0.1205], ["C", 0.6667, 0.6667, 0.1205], ["C", 0.8333, 0.0, 0.1205], ["C", 0.6667, 0.1667, 0.1205], ["C", 0.8333, 0.5, 0.1205], ["C", 0.0, 0.8333, 0.1205], ["C", 0.0, 0.3333, 0.1205], ["Si", 0.1667, 0.6667, 0.1606], ["Si", 0.3333, 0.0, 0.1606], ["Si", 0.1667, 0.1667, 0.1606], ["Si", 0.3333, 0.5, 0.1606], ["Si", 0.5, 0.8333, 0.1606], ["Si", 0.5, 0.3333, 0.1606], ["Si", 0.6667, 0.6667, 0.1606], ["Si", 0.8333, 0.0, 0.1606], ["Si", 0.6667, 0.1667, 0.1606], ["Si", 0.8333, 0.5, 0.1606], ["Si", 0.0, 0.8333, 0.1606], ["Si", 0.0, 0.3333, 0.1606], ["C", 1.0, 0.5, 0.1739], ["C", 0.1667, 0.8333, 0.1739], ["C", 0.0, 0.0, 0.1739], ["C", 0.1667, 0.3333, 0.1739], ["C", 0.3333, 0.6667, 0.1739], ["C", 0.3333, 0.1667, 0.1739], ["C", 0.5, 0.5, 0.1739], ["C", 0.6667, 0.8333, 0.1739], ["C", 0.5, 1.0, 0.1739], ["C", 0.6667, 0.3333, 0.1739], ["C", 0.8333, 0.6667, 0.1739], ["C", 0.8333, 0.1667, 0.1739], ["Si", 1.0, 0.5, 0.2141], ["Si", 0.1667, 0.8333, 0.2141], ["Si", 0.0, 0.0, 0.2141], ["Si", 0.1667, 0.3333, 0.2141], ["Si", 0.3333, 0.6667, 0.2141], ["Si", 0.3333, 0.1667, 0.2141], ["Si", 0.5, 0.5, 0.2141], ["Si", 0.6667, 0.8333, 0.2141], ["Si", 0.5, 1.0, 0.2141], ["Si", 0.6667, 0.3333, 0.2141], ["Si", 0.8333, 0.6667, 0.2141], ["Si", 0.8333, 0.1667, 0.2141], ["C", 0.1667, 0.6667, 0.2276], ["C", 0.3333, 0.0, 0.2276], ["C", 0.1667, 0.1667, 0.2276], ["C", 0.3333, 0.5, 0.2276], ["C", 0.5, 0.8333, 0.2276], ["C", 0.5, 0.3333, 0.2276], ["C", 0.6667, 0.6667, 0.2276], ["C", 0.8333, 0.0, 0.2276], ["C", 0.6667, 0.1667, 0.2276], ["C", 0.8333, 0.5, 0.2276], ["C", 0.0, 0.8333, 0.2276], ["C", 0.0, 0.3333, 0.2276], ["H", 0.1667, 0.6667, 0.2503], ["H", 0.3333, 0.0, 0.2503], ["H", 0.1667, 0.1667, 0.2503], ["H", 0.3333, 0.5, 0.2503], ["H", 0.5, 0.8333, 0.2503], ["H", 0.5, 0.3333, 0.2503], ["H", 0.6667, 0.6667, 0.2503], ["H", 0.8333, 0.0, 0.2503], ["H", 0.6667, 0.1667, 0.2503], ["H", 0.8333, 0.5, 0.2503], ["H", 0.0, 0.8333, 0.2503], ["H", 0.0, 0.3333, 0.2503], ["N", 0.4701, 0.0327, 0.6793], ["Y", 0.2831, 0.2405, 0.8098], ["Y", 0.9681, 0.9174, 0.8107], ["O", 0.7231, 0.3494, 0.9154], ["Y", 0.8964, 0.7218, 0.875], ["O", 0.9059, 0.0096, 0.671], ["O", 0.55, 0.5435, 0.8526], ["Ga", 0.9707, 0.9031, 0.6903], ["O", 0.6892, 0.3417, 0.6172], ["O", 0.2903, 0.899, 0.7296], ["Y", 0.4902, 0.8343, 0.9376], ["O", 0.9085, 0.7295, 0.6686], ["N", 0.4128, 0.9787, 0.8966], ["O", 0.1625, 0.9884, 0.6744], ["Y", 0.6217, 0.2482, 0.822], ["O", 0.8459, 0.3784, 0.794], ["O", 0.164, 0.675, 0.7841], ["O", 0.21, 0.3255, 0.681], ["O", 0.0251, 0.9421, 0.8957], ["Ga", 0.9814, 0.8098, 0.6324], ["Y", 0.0865, 0.7976, 0.7537], ["O", 0.9165, 0.2076, 0.7275], ["N", 0.4918, 0.4828, 0.9613], ["N", 0.7326, 0.1381, 0.8508], ["Y", 0.5929, 0.9082, 0.8139], ["O", 0.6523, 0.5871, 0.7364], ["Y", 0.5787, 0.4077, 0.882], ["O", 0.0942, 0.11, 0.8402], ["O", 0.981, 0.2456, 0.9019], ["Y", 0.647, 0.6198, 0.6483], ["O", 0.1826, 0.8328, 0.9651], ["Y", 0.99, 0.5847, 0.8167], ["N", 0.1262, 0.822, 0.8428], ["N", 0.4294, 0.7575, 0.8473], ["Y", 0.4612, 0.4541, 0.7089], ["N", 0.3438, 0.2083, 0.7233], ["Y", 0.9041, 0.3822, 0.8802], ["O", 0.8232, 0.993, 0.7872], ["O", 0.3291, 0.6843, 0.6178], ["Y", 0.032, 0.8509, 0.9394], ["O", 0.4839, 0.5001, 0.6181], ["O", 0.1093, 0.5185, 0.8504], ["N", 0.6735, 0.8279, 0.9602], ["Y", 0.2836, 0.5197, 0.6505], ["O", 0.3623, 0.1635, 0.9666], ["Ga", 0.3268, 0.0498, 0.7017], ["O", 0.1291, 0.3025, 0.7671], ["Y", 0.9026, 0.0628, 0.8693], ["N", 0.6315, 0.9136, 0.7194], ["Y", 0.7447, 0.4659, 0.7582], ["Y", 0.5078, 0.1601, 0.9319], ["Y", 0.9707, 0.56, 0.6857], ["O", 0.5731, 0.423, 0.6723], ["O", 0.3504, 0.6523, 0.9071], ["O", 0.4884, 0.6522, 0.6735], ["Y", 0.3176, 0.8595, 0.6448], ["O", 0.9735, 0.9182, 0.7289], ["O", 0.8224, 0.3327, 0.6715], ["Ga", 0.6593, 0.6452, 0.9449], ["O", 0.4278, 0.2259, 0.8454], ["O", 0.9963, 0.9754, 0.6166], ["Y", 0.7059, 0.1417, 0.7089], ["O", 0.6711, 0.8188, 0.6181], ["O", 0.3237, 0.1631, 0.6206], ["N", 0.6857, 0.9444, 0.9017], ["N", 0.849, 0.1641, 0.6199], ["N", 0.472, 0.0193, 0.8026], ["Y", 0.4322, 0.1279, 0.7608], ["Y", 0.29, 0.2849, 0.9433], ["O", 0.7998, 0.8392, 0.8477], ["Y", 0.5751, 0.5641, 0.8078], ["O", 0.6657, 0.234, 0.7455], ["O", 0.1724, 0.3397, 0.6183], ["N", 0.8325, 0.6502, 0.9609], ["Y", 0.5172, 0.2219, 0.6482], ["O", 0.7989, 0.4808, 0.8526], ["Ga", 0.8516, 0.3291, 0.6327], ["O", 0.3241, 0.6668, 0.9658], ["Ga", 0.8618, 0.5234, 0.9358], ["O", 0.3479, 0.5671, 0.729], ["Ga", 0.5938, 0.0234, 0.8792], ["N", 0.5163, 0.0107, 0.6214], ["O", 0.9488, 0.5886, 0.7289], ["Y", 0.2805, 0.5535, 0.7719], ["N", 0.0175, 0.609, 0.9071], ["Y", 0.1191, 0.2025, 0.7246], ["O", 0.8769, 0.6874, 0.789], ["O", 0.0001, 0.5002, 0.6184], ["Ga", 0.2976, 0.5662, 0.8377], ["Y", 0.4083, 0.7749, 0.708], ["O", 0.1436, 0.8231, 0.6164], ["O", 0.9815, 0.4938, 0.9652], ["Y", 0.1572, 0.5245, 0.9365], ["Y", 0.2554, 0.0744, 0.8744], ["O", 0.8164, 0.1807, 0.9662], ["Y", 0.1185, 0.157, 0.6472], ["N", 0.7045, 0.6339, 0.9052], ["N", 0.187, 0.0003, 0.7861], ["Y", 0.8948, 0.2201, 0.772], ["O", 0.5069, 0.0078, 0.9652], ["N", 0.5303, 0.3467, 0.7882], ["O", 0.2036, 0.6577, 0.6743], ["N", 0.0261, 0.0276, 0.9609], ["Y", 0.25, 0.7488, 0.8769], ["Y", 0.5756, 0.7189, 0.8799], ["Y", 0.8611, 0.0598, 0.9378], ["O", 0.8243, 0.6602, 0.6154], ["O", 0.5438, 0.7268, 0.7831], ["O", 0.1539, 0.3564, 0.9653], ["Y", 0.6945, 0.9849, 0.6456], ["Ga", 0.2696, 0.9168, 0.8119], ["N", 0.3281, 0.4649, 0.8109], ["Y", 0.7185, 0.8191, 0.7479], ["N", 0.3843, 0.2424, 0.9064]]}, "definitions": "The barrier for holes is the channel's valence edge less the insulator's, and that for electrons is the insulator's conduction edge less the channel's. By our own rule, the glass's valence edge passes over one filled level for every 20 anions, which in oxides usually puts it 0.2 to 0.7 eV under the highest, and with nitrogen can put it further. Its conduction edge passes over up to as many empty levels that are spread over fewer than ten atoms.", "run_times": ["r²SCAN and HSE06 on the channel's crystal (8 atoms): 8 s on 16 vCPUs (Intel Xeon).", "melt, quench and vibrations of the glass with PET-MAD, 6 runs (106 atoms): 1,852 to 4,318 s each on 4 vCPUs (AMD EPYC).", "r²SCAN relaxation of the glass in the DFT code, 6 runs (106 atoms): 170 to 486 s each on 16 vCPUs (Intel Xeon).", "levels of the glass in the DFT code, once with HSE06 and twice with dielectric-dependent PBE0, 6 runs (106 atoms): 339 to 698 s each on 16 vCPUs (Intel Xeon).", "melt and quench of the insulator on the channel with PET-MAD, 10 runs (282 atoms): 1,241 to 2,093 s each on 16 vCPUs (AMD EPYC).", "r²SCAN relaxation of the stack in the DFT code, 10 runs (378 atoms): 230 to 674 s each on 16 vCPUs (Intel Xeon)."]}